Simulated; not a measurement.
{"fragment": "CH2OH", "formula": "CH3O", "covered_by": "CO*, 6 in the cell, or 5.9 a nm²", "face": "Ru(0001)", "about": "Part of a network of reactions for the thermal atomic layer deposition of Ru on itself. The slab was cut from the crystal at rev-vdW-DF2's lattice (a = 2.711, c = 4.276 Å), and is 6.4 Å thick, with its lowest 50% of atoms held. In rev-vdW-DF2's tests of this slab with Cl, CO and an adatom, a finer k-mesh than the energies' moved an energy of adsorption by up to 0.01 eV (0.5%), a wider cell (where the site was the same) by 0.01 eV (0.6%), and more held layers by 0.07 eV (3.3%), where the percentages are of those energies' mean size.", "method": "Plane-wave PAW DFT in our DFT code. rev-vdW-DF2 made the structures and vibrations, from starts that learned potentials proposed, and r²SCAN+rVV10, optB88-vdW and RPBE are single points on those structures. optB88-vdW is close kin to rev-vdW-DF2, so their agreement shows little. RPBE has no dispersion, so it binds large fragments too weakly, to the slab and to each other. A star marks what is adsorbed. Energies are electronic, with no zero-point energy unless they say so. PET-MAD ran with D3 dispersion. The slab is Ru64, with its lowest 32 atoms held, in a cell of 1.02 nm² by 22.5 Å, with a dipole correction. Its k-mesh is 2×2 shifted for structures and 3×3 shifted for energies, which are extrapolated from a Gaussian smearing of 0.2 eV. Each energy had a search for lower electronic states. rev-vdW-DF2's also tested for a magnet, and the other methods have spin only where it found one. In a bond or a structure the slab's atoms are marked (s) and the layer's (l), and z is from the slab's highest atom under the layer alone. Atoms count as bonded within 1.22 times the sum of their covalent radii plus 0.1 Å, and hollows of different stacking aren't told apart. Wavenumbers are with the slab held still, so by the reduced mass the stretch of a bond to one of its atoms is too low, by up to about half where that atom is much the lighter. The layer is held still too, so the stretch of a heavy atom's bond to one of its light atoms can be several times too low. The layer's copies are spectators, and whatever the equation names is added to them. Every structure has that same count, which stay whole on the slab but are arranged anew, and its energy is taken against the layer alone, as its own search arranged it, which needn't be the lowest way. What is added can squeeze the spectators into the rest of a small cell, which can cost more than on a wide face at this coverage. Only a metal atom that is added, bare or in a complex, may bond to spectators, and not if one of its ligands is their like. Any other bond to one counts as another species, and so as another step. Whether such a layer would form, or last at a process's temperature, isn't tested here.", "the_layer_alone_in_rev-vdW-DF2": {"copies_by_their_bonds": {"C to 1 Ru": 6}}, "known_errors": ["Against 9 binding energies of H, O and small molecules on Ru, Rh and Ir, derived from measurements, the mean absolute error was 0.33 eV (29% of the mean size) in rev-vdW-DF2, 0.49 (43%) in r²SCAN+rVV10, 0.33 (29%) in optB88-vdW and 0.29 (25%) in RPBE. In rev-vdW-DF2, all of them were too strong. RPBE's error is mostly that of NH₃ and two alkanes, which it binds too weakly or not at all. In rev-vdW-DF2, 7 differences between them of over 0.2 eV (0.61 on average) were 25% off, and 100% had the right sign. So rev-vdW-DF2 missed our pass mark (0.2 eV and 25%, with differences under 50% off and 85% right in sign). Trends between faces are barely tested. No measured case had a halogen, a precursor or a large ligand, or was on Mo or a compound.", "That check is of clean faces. Among spectators only two values were checked, water's binding among O on Ru and CO's barrier to burning among O on Rh (with 0.44 of a layer, against the measured 0.5), and the mean absolute error was 0.18 eV (20% of the mean size) in rev-vdW-DF2, 0.33 (37%) in r²SCAN+rVV10, 0.18 (21%) in optB88-vdW and 0.27 (30%) in RPBE. These are too few for a pass.", "A lower arrangement may exist. A fragment that is no step's reactant has seldom had such a start.", "Of 161 random states and tops on covered faces, a search twice as long from another seed found one lower by over 0.1 eV for 29 (18%), by 1.12 eV at most, and only a higher one for 25. It found one for 1 of the 2 that had none.", "In 14 random cases with no spin in the narrower cells, VASP's r²SCAN+rVV10 gave the saddles' heights over their two ends within 0.008 eV of this program's on average (1.0% of their mean size), and 0.04 eV at worst."], "search": "The learned potential PET-MAD relaxed 72 starts, and then 32 changes to the lowest. Some were set aside, as it bonded to a spectator (6 starts). Another learned potential relaxed the lowest again. DFT relaxed 5 of the proposed structures.", "reaction": "CH4(g) + H2O(g) → CH2OH* + 1.5 H2(g)", "its_energy_eV": {"covered": {"rev-vdW-DF2": 0.61, "r²SCAN+rVV10": 0.56, "optB88-vdW": 0.7, "RPBE": 1.89, "range": "1.33 eV, 141% of their mean size (0.14 eV without RPBE)", "signs": "agree"}, "clean": {"rev-vdW-DF2": 0.78, "r²SCAN+rVV10": 0.74, "optB88-vdW": 0.83, "RPBE": 1.71}}, "rise_from_the_clean_face_eV": {"rev-vdW-DF2": -0.17, "r²SCAN+rVV10": -0.18, "optB88-vdW": -0.12, "RPBE": 0.19, "range": "0.37 eV, 224% of their mean size (0.06 eV without RPBE)", "signs": "differ, but only by RPBE's"}, "in_rev-vdW-DF2": {"bonded": "C to 2 Ru; H to 1 Ru; O to 1 Ru", "bonded_on_the_clean_face": "C to 2 Ru; H to 1 Ru; O to 1 Ru", "bonds_to_the_slab_Å": {"C1–Ru(s)": [2.17, 2.31], "H3–Ru(s)": [1.94], "O4–Ru(s)": [2.27]}, "own_bonds_Å": {"C1–H2": 1.1, "C1–H3": 1.16, "C1–O4": 1.45, "O4–H5": 0.99}, "bader_charge_e": -0.15, "bader_charges_e": {"C1": 0.17, "H2": 0.09, "H3": 0.01, "O4": -1.02, "H5": 0.6}, "work_function_eV": {"the_layer_alone": 6.17, "with_it": 5.9}, "wavenumbers_cm-1": "177 217 292 303 445 633 737 870 1025 1199 1263 1423 2354 2963 3390", "to_the_nearest_spectators_Å": ["H5–O(l) 1.99", "O4–C(l) 3.01", "H3–C(l) 3.17"], "structure_Å": "C1 0.00 0.00 1.75; H2 -0.43 -0.59 2.58; H3 1.12 -0.27 1.83; O4 -0.03 1.42 2.07; H5 -0.91 1.58 2.49; Ru(s) -1.28 -0.31 0.02; Ru(s) 1.34 -0.32 -0.10; Ru(s) 0.01 2.07 -0.10; O(l) -2.74 0.80 2.48; C(l) 2.80 2.38 1.84; C(l) 4.29 -0.49 1.86"}, "run_times": ["a search for a fragment's layers with the learned potential PET-MAD (104 atoms): 2,716 s on 16 vCPUs (AMD EPYC).", "anneals by molecular dynamics, and relaxations with a learned potential, and not DFT (76 atoms): 101 s on one shared H100.", "relaxations with a learned potential, and not DFT, 2 runs (76 to 81 atoms): 1 to 2 s each on one shared H100.", "rev-vdW-DF2 relaxation of a slab in our DFT code, 9 runs (76 to 81 atoms): 64 to 359 s each on 16 vCPUs (AMD EPYC, Intel Xeon).", "rev-vdW-DF2 single point on a slab in our DFT code, with a search for lower electronic states, 3 runs (76 to 81 atoms): 46 to 460 s each on 16 vCPUs (AMD EPYC).", "a search for a fragment's poses with the learned potential PET-MAD (69 atoms): 109 s on 16 vCPUs (AMD EPYC).", "a search for a fragment's poses among spectators with the learned potential PET-MAD (81 atoms): 332 s on 16 vCPUs (AMD EPYC).", "r²SCAN+rVV10 single point on a slab in our DFT code, with a search for lower electronic states, 2 runs (76 to 81 atoms): 111 to 148 s each on 16 vCPUs (AMD EPYC).", "optB88-vdW single point on a slab in our DFT code, with a search for lower electronic states, 2 runs (76 to 81 atoms): 48 to 92 s each on 16 vCPUs (AMD EPYC, Intel Xeon).", "RPBE single point on a slab in our DFT code, with a search for lower electronic states, 2 runs (76 to 81 atoms): 41 to 45 s each on 16 vCPUs (AMD EPYC).", "rev-vdW-DF2 force constants of an adsorbate by finite differences in our DFT code (81 atoms): 840 s on 16 vCPUs (Intel Xeon)."]}